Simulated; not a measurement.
{"formula": "SrBrCl", "space_group": "P2_1/m", "property": "spin–orbit splittings at the band edges", "method": {"name": "r²SCAN with spin–orbit coupling", "program": "dft", "known_error": "In our tests on 11 semiconductors with no atom heavier than tellurium, r²SCAN's split-off energies were typically 5% under the measured ones (in Carrier and Wei, arXiv:cond-mat/0403409), while its gaps are usually too narrow, and its spin splittings have had only one test against measurement (Sakano et al., arXiv:1205.3005)."}, "notes": ["The bands, and so the gap, were made self-consistent with spin–orbit coupling, with no atom moved.", "The crystal has an inversion, which with time reversal keeps every level twofold, so no band's spins are split.", "The remaining notes are on the crystal's structure and ground state.", "The gap of a halide in r²SCAN+rVV10 is typically 25 to 35% too narrow, by our tests."], "caution": "The crystal's structure or ground state is in some doubt; see the notes after the results.", "structure": {"cell": {"a": 5.772, "b": 4.6, "c": 7.536, "beta": 106.85}, "sites": [["Sr", "2e", 0.1682, 0.25, 0.2659], ["Br", "2e", 0.7306, 0.25, 0.4333], ["Cl", "2e", 0.7463, 0.25, 0.9384]], "relaxed_in": "r²SCAN+rVV10", "starting_structure": "a calculated one from the Alexandria database"}, "values": {"r²SCAN_gap_without_the_coupling_eV": 5.72, "r²SCAN_gap_with_the_coupling_eV": 5.61, "valence_top_at": "Γ", "conduction_bottom_at": "Γ", "valence_spin_splitting_meV": 0, "valence_spin_splitting_coefficient_α_eV_Å": 0, "conduction_spin_splitting_meV": 0, "conduction_spin_splitting_coefficient_α_eV_Å": 0}, "ground_state": {"method": "r²SCAN+rVV10", "program": "dft", "energy_above_hull_meV_per_atom": 62, "magnetic_order": "none"}, "notes_on_the_results": {"notes": ["Without the coupling, neither edge is a threefold level that lies clear of the other bands, so no split-off energy is given.", "The remaining notes are on the crystal's structure and ground state.", "The crystal lies 62 meV per atom above another structure of this formula, one from our own calculations in space group Pnma."]}, "run_times": {"this_property": ["r²SCAN single point, 2 runs (6 atoms): 4 s (48 k-points) and 6 s (210 k-points) on 4 vCPUs (AMD EPYC).", "r²SCAN single point with band energies, 3 runs (6 atoms, 48 k-points): from 5 s (bands at 20 k-points) to 11 s (bands at 121 k-points) on 4 vCPUs (AMD EPYC), summing to 21 s.", "r²SCAN+SOC single point with band energies (6 atoms, 48 k-points, with a search for the band edges over many further k-points): 5 s on 16 vCPUs (AMD EPYC).", "Together these used 3.4 vCPU-minutes."]}}